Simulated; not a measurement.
{"formula": "CsSbSe2", "space_group": "P2_1/c", "property": "relaxed structure and ground state", "method": {"name": "r²SCAN", "program": "dft", "spin_orbit_shift_from": {"band gap": "r²SCAN+SOC", "formation energy": "r²SCAN+SOC"}, "in_general": "The crystal is relaxed with density functional theory in a plane-wave PAW code, using r²SCAN, a meta-GGA functional, with spin. DFT starts from a learned potential's guess (PET-MAD or PET-OMat) where that lies near the starting structure, and from the starting structure too where the guess goes far. A few collinear magnetic orders are tried wherever a moment survives, and the relaxation keeps the starting symmetry unless such an order lowers it. All this is at 0 K, for perfectly ordered crystals, without zero-point energy, spin–orbit coupling, a Hubbard U or long-range dispersion forces."}, "structure": {"cell": {"a": 7.833, "b": 10.288, "c": 7.494, "beta": 102.21}, "sites": [["Cs", "4e", 0.1598, 0.5638, 0.2865], ["Sb", "4e", 0.4075, 0.1655, 0.3623], ["Se", "4e", 0.1827, 0.2475, 0.545], ["Se", "4e", 0.319, 0.5705, 0.8011]], "relaxed_in": "r²SCAN", "starting_structure": "a measured one from the Crystallography Open Database", "before_relaxation": {"space_group": "P2_1/c", "cell": {"a": 15.47, "b": 10.161, "c": 7.422, "beta": 102.07}, "sites": [["Cs", "4e", 0.1638, 0.061, 0.2057], ["Cs", "4e", 0.3268, 0.5705, 0.2808], ["Sb", "4e", 0.0443, 0.6689, 0.1373], ["Sb", "4e", 0.4498, 0.1643, 0.3532], ["Se", "4e", 0.0854, 0.0627, 0.7108], ["Se", "4e", 0.1523, 0.7426, 0.9416], ["Se", "4e", 0.3315, 0.2482, 0.0303], ["Se", "4e", 0.4061, 0.5771, 0.8084]]}}, "values": {"volume_Å3_per_atom": 36.89, "density_g_per_cm3": 4.64, "formation_energy_eV_per_atom": -0.846, "cohesive_energy_eV_per_atom": 2.92, "band_gap_eV": 1.56, "least_direct_gap_eV": 1.74, "formation_energy_with_spin_orbit_eV_per_atom": -0.842, "band_gap_with_spin_orbit_eV": 1.54, "magnetic_order": "none"}, "measured": ["Measured at an unlisted temperature: a = 15.470 Å, b = 10.161 Å, c = 7.422 Å and β = 102.07° (Doklady Akademii Nauk SSSR 252, 872, 1980; COD 1540205). The relaxed volume is 3.5% larger. The relaxed crystal is more symmetric than the measured one: its cell's shape differs by strains of up to 0.2%, and its atoms are displaced by up to 0.17 Å. The measured crystal has twice as many atoms in its primitive cell."], "notes_on_the_results": {"notes": ["Relaxed CsSbSe₂: space group P2_1/c, 16 atoms in the primitive cell, 36.89 Å³ per atom, 4.64 g/cm³", "The crystal began in space group P2_1/c with 32 atoms in the primitive cell, and ended within 0.03 Å of this higher symmetry.", "Neighbours: Cs has 9 Se at 3.70 to 4.49 Å and 3 Sb (1 at 3.93, 1 at 4.47 and 1 at 4.52 Å). Sb has 4 Se at 2.54 to 3.10 Å [SbSe₄, with angles of 88 to 176°]. Se1 has 2 Sb at 2.59 and 2.79 Å (100° apart) and 4 Cs at 3.70 to 3.77 Å. Se2 has 2 Sb at 2.54 and 3.10 Å (92° apart) and 5 Cs at 3.79 to 4.49 Å.", "DFT ends in this structure both from the starting structure and from a learned potential's guess.", "Formation energy: −0.846 eV per atom, from bcc Cs (space group Im-3m), rhombohedral Sb (space group R-3m) and trigonal Se (space group P3_121).", "Magnetism: no moments survive from a start with parallel spins.", "Band gap (r²SCAN): 1.56 eV, indirect, from a point near k = (0.05, 0, 0.38) to the zone-boundary point k = (0.5, 0, 0). The least direct gap is 1.74 eV, at the zone-boundary point k = (0.5, 0, 0). Here k is in the reciprocal axes of the conventional cell.", "Band gap in r²SCAN, with spin–orbit coupling: 1.54 eV, against 1.56 eV without it. With it the least direct gap is 1.72 eV.", "In r²SCAN the coupling raises the formation energy by 0.004 eV per atom, to −0.842."]}, "run_times": {"this_calculation": ["The learned potential PET-MAD, first guess at the structure, which DFT may not use (32 atoms): 12 s on 4 vCPUs (AMD EPYC).", "r²SCAN single point, 2 runs (32 atoms, 12 k-points, spin-polarised): 19 s each on 16 vCPUs (AMD EPYC).", "r²SCAN single point, 2 runs (16 atoms): 8 s (12 k-points) and 15 s (16 k-points, spin-polarised) on 4 vCPUs (AMD EPYC).", "r²SCAN relaxation, 6 runs: from 16 s (32 atoms, 6 k-points, 6 steps) to 66 s (32 atoms, 12 k-points, 11 steps) on 16 vCPUs, summing to 2.7 min.", "r²SCAN single point with band energies, 2 runs (16 atoms, 16 k-points): 8 s (bands at 38 k-points) and 17 s (bands at 65 k-points) on 16 vCPUs.", "r²SCAN+SOC single point with band energies (16 atoms, 12 k-points, bands at 14 k-points): 14 s on 16 vCPUs (AMD EPYC).", "Together these used 66 vCPU-minutes."]}}